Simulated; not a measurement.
{"formula": "Zr2MnNi2", "space_group": "Immm", "property": "electric field gradients and quadrupole couplings", "method": {"name": "r²SCAN", "program": "our DFT code", "known_error": "In our tests on 74 crystals, none a known magnet or with a U, 83 quadrupole couplings lay typically 10% from the measured ones, but small ones can be far off, and in four salts with nearly degenerate d orbitals Fe's Mössbauer splittings were mostly 1.6 to 3 times too large."}, "notes": ["The gradients are for atoms at rest. Vzz is the tensor's principal value of largest size. A coupling is the size of eQVzz/h, for the isotope's tabulated quadrupole moment Q (Stone, IAEA, INDC(NDS)-0833, 2021).", "The gradient at Ni is less sure than the known error says. In our repeats of gradients over 0.3 × 10²¹ V/m² that passed our other checks, our DFT code's and VASP's sizes differed by over a quarter at 17 of 48 sites of Ni and 12 of 44 of Ir, against 4% of all others.", "The gradients are those of the magnetic state, whose order, uneven filling of the orbitals or slight distortion can give a site a gradient or an asymmetry that the structure's symmetry forbids. Where it makes a site's atoms differ, the largest is given. An NQR line leaves out the hyperfine field of that order, which would split it.", "The remaining notes are on the crystal's structure and ground state.", "r²SCAN can give a metal moments that are too large, or that the real one lacks, and can choose the wrong order."], "caution": "Some of these results are doubtful; see the notes after them.", "values": {"sites": {"Zr": {"Vzz_1e21_V_per_m2": -0.37, "asymmetry": 0.24, "isotope": "91Zr", "quadrupole_coupling_size_MHz": 1.57, "highest_NQR_line_MHz": 0.466}, "Mn": {"Vzz_1e21_V_per_m2": 7.32, "asymmetry": 0.42, "Vzz_axis": "along c", "isotope": "55Mn", "quadrupole_coupling_size_MHz": 58.4, "highest_NQR_line_MHz": 17.0}, "Ni": {"Vzz_1e21_V_per_m2": 3.69, "asymmetry": 0.53, "isotope": "61Ni", "quadrupole_coupling_size_MHz": 14.4, "highest_NQR_line_MHz": 7.55}}}, "structure": {"cell": {"a": 4.049, "b": 5.155, "c": 7.732}, "sites": [["Zr", "4i", 0, 0, 0.2962], ["Mn", "2b", 0, 0.5, 0.5], ["Ni", "4g", 0, 0.2664, 0]], "relaxed_in": "r²SCAN", "starting_structure": "a calculated one from the Alexandria database"}, "ground_state": {"method": "r²SCAN", "program": "our DFT code", "energy_above_hull_meV_per_atom": 32, "magnetic_order": "antiferromagnetic"}, "notes_on_the_results": {"notes": ["By Löwdin's projections, Mn's d orbitals hold 5.64 electrons, and dxy + dx²−y² − (dxz + dyz)/2 − dz² is +0.06, with z along the axis of Vzz. These counts move charge from anions to cations, so they compare only between sites with like neighbours, and to about 0.03 electron. A positive imbalance makes Vzz more positive, but uneven p orbitals, which aren't counted, often outweigh it.", "At Zr and Ni, a coarser mesh of k-points may change the gradient by up to a quarter, or by 0.04 × 10²¹ V/m² where it is small."]}, "run_times": {"this_property": ["Our DFT code, r²SCAN single point with electric field gradients, 2 runs (10 atoms, spin-polarised): 72 s (1,188 k-points) and 1.8 min (2,448 k-points) on 16 vCPUs (Intel Xeon).", "Our DFT code, r²SCAN single point (10 atoms, 560 k-points, spin-polarised): 47 s on 16 vCPUs (Intel Xeon).", "Together these used 60 vCPU-minutes."]}}